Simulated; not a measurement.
{"formula": "PbB2S4", "space_group": "P2_1/c", "property": "electric field gradients and quadrupole couplings", "method": {"name": "r²SCAN", "program": "dft", "known_error": "In our tests on 74 crystals, 83 quadrupole couplings of various elements lay typically 10% from the measured ones, and within 25% four times in five, though small ones can be far off."}, "notes": ["The gradients are for atoms at rest. Vzz is the tensor's principal value of largest size. A coupling is the size of eQVzz/h, for the isotope's tabulated quadrupole moment Q (Stone, IAEA, INDC(NDS)-0833, 2021). A site's number counts its element's sites in the structure's order.", "Spin–orbit coupling is left out, which can move the gradients at and beside Pb. In our tests it moved some heavy elements' by next to nothing, and Bi's in Bi₂Se₃ by over half.", "We haven't compared a gradient at Pb with measurement, so the known error doesn't cover it.", "The remaining notes are on the crystal's structure and ground state.", "The gap in r²SCAN is typically 20 to 30% too narrow, by our tests.", "With spin–orbit coupling a gap in r²SCAN is usually too narrow, so it needn't be nearer the real one than the gap without."], "caution": "Some of these results are doubtful; see the notes after them.", "structure": {"cell": {"a": 6.543, "b": 14.305, "c": 6.1, "beta": 110.53}, "sites": [["Pb", "4e", 0.2063, 0.1073, 0.2733], ["B", "4e", 0.2751, 0.7284, 0.8229], ["B", "4e", 0.469, 0.5817, 0.5761], ["S", "4e", 0.0919, 0.7385, 0.009], ["S", "4e", 0.2696, 0.0057, 0.8587], ["S", "4e", 0.379, 0.6008, 0.8398], ["S", "4e", 0.4674, 0.1954, 0.0476]], "relaxed_in": "r²SCAN", "starting_structure": "a guess, made by putting other elements into another crystal's structure, and relaxing or resizing it with learned potentials"}, "values": {"sites": {"Pb": {"Vzz_1e21_V_per_m2": 16.0, "asymmetry": 0.38}, "B1": {"Vzz_1e21_V_per_m2": -0.144, "asymmetry": 0.61, "Vzz_axis": "at 35° to its shortest bond (to S)", "isotope": "11B", "quadrupole_coupling_size_MHz": 0.142, "highest_NQR_line_MHz": 0.075}, "B2": {"Vzz_1e21_V_per_m2": 0.26, "asymmetry": 0.57, "Vzz_axis": "at 86° to its shortest bond (to S)", "isotope": "11B", "quadrupole_coupling_size_MHz": 0.251, "highest_NQR_line_MHz": 0.132}, "S1": {"Vzz_1e21_V_per_m2": -11.6, "asymmetry": 0.87, "isotope": "33S", "quadrupole_coupling_size_MHz": 19.5, "highest_NQR_line_MHz": 10.9}, "S2": {"Vzz_1e21_V_per_m2": -10.0, "asymmetry": 0.7, "isotope": "33S", "quadrupole_coupling_size_MHz": 16.9, "highest_NQR_line_MHz": 9.1}, "S3": {"Vzz_1e21_V_per_m2": -9.36, "asymmetry": 1.0, "isotope": "33S", "quadrupole_coupling_size_MHz": 15.7, "highest_NQR_line_MHz": 9.06}, "S4": {"Vzz_1e21_V_per_m2": -11.3, "asymmetry": 0.72, "isotope": "33S", "quadrupole_coupling_size_MHz": 19.0, "highest_NQR_line_MHz": 10.3}}}, "ground_state": {"method": "r²SCAN", "program": "dft", "energy_above_hull_meV_per_atom": 0, "magnetic_order": "none"}, "notes_on_the_results": {"notes": ["By Löwdin's projections, B1's p orbital along the axis of Vzz holds 0.78 electrons, and the two across it 0.77 each on average; B2's p orbital along the axis of Vzz holds 0.75 electrons, and the two across it 0.78 each on average. These counts move charge from anions to cations, so they compare only between sites with like neighbours, and to about 0.03 electron. In our tests an imbalance of under 0.2 electron followed the gradient poorly.", "Where the asymmetry is near 1, Vzz's sign and axis say little.", "The remaining notes are on the crystal's structure and ground state.", "Learned potentials relaxed some other structures of this formula and put them higher, and DFT didn't calculate them, so one may still be lower."]}, "run_times": {"this_property": ["r²SCAN single point with electric field gradients (28 atoms, 80 k-points): 14 s on 16 vCPUs (Intel Xeon).", "r²SCAN single point (28 atoms, 80 k-points): 20 s on 16 vCPUs (Intel Xeon).", "Together these used 9.1 vCPU-minutes."]}}